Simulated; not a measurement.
{"reaction": "[Co(H₂O)₆]²⁺ + C₄H₅NO₄²⁻ ⇌ [Co(C₄H₅NO₄)(H₂O)₃] + 3 H₂O", "what": "Binding of C₄H₅NO₄²⁻, to give Co(II) with 1 × iminodiacetate, at a net charge of 0", "ligand": {"name": "iminodiacetate", "as_a_neutral_molecule": "C₄H₇NO₄", "SMILES_without_its_movable_protons,_and_with_its_donors_numbered": "[NH:1](CC([O-:4])=[O:5])CC([O-:2])=[O:3]"}, "about": "An equilibrium in water at 25 °C and infinite dilution, of the sort that decides what wet etches, cleans and polishes dissolve and keep in solution. A complex here has one central atom, and is given in its lowest form found, with whatever number of bound waters that has. Ions and ligands are crossed to fill series, so many of these species would really precipitate, polymerise or react further, or form too slowly to be seen, and none of that is considered.", "series": ["Binding of C₄H₅NO₄²⁻, to give M(II) with 1 × iminodiacetate, at a net charge of 0", "Binding of L, with a charge of −2, to give Co(II) with 1 × L, at a net charge of 0", "Binding of C₄H₅NO₄²⁻, to give Co(II) with n × iminodiacetate, at a net charge of +2 − 2n"], "method": {"solvent": "There are two models of the water, both inside a continuum. The fuller one gives each solute 12 explicit outer waters, beyond any that are bound to its centre. The other has no outer waters. The continuum has no hydrogen bonds, and hydrates small or highly charged ions too weakly, so without outer waters a reaction that neutralises charge is often too favourable by many powers of ten.", "structures": "The learned potential OrbMol-v2, with a cheap continuum and corrections from DFT, searched the number of bound waters, the donors, the protons' places, the shape and the conformation. The lowest forms were then relaxed in B3LYP-D4 by PySCF, in C-PCM water with SMD's radii, with def2-SVP on H to F, def2-TZVP on heavier atoms (less the main groups' f functions), and diffuse functions on N, chalcogens and halogens. They were ranked by their free energy in ωB97M-V, the main method, less 8 kJ/mol for each bound water, which is our estimate of its gain from outer waters. The lowest was given outer waters, as were any close second and any likely form with one or two more bound waters, which may last only among outer ones. The lowest of those was then taken, by that method and the potential's vibrations, or by DFT's own where those were in doubt. It's used in every method. The model with no outer waters uses the form from which that cluster was begun, which needn't be its own lowest. Except under its clusters, a species is described below as it is with no outer waters.", "outer_waters": "The learned potential searched about 250 arrangements of the outer waters on that form, and B3LYP-D4 relaxed the whole of the likeliest cluster in which the solute keeps its protons and ligands. Its vibrations are from one-sided differences of DFT's forces, less the potential's estimate of their anharmonic error. A solute X has the chemical potential of X(H₂O)₁₂, less that of (H₂O)₁₂ at a twelfth of the liquid's concentration. One minimum so stands for the liquid's many arrangements. Bound waters may come off as it relaxes, which leaves more than 12 outer ones, and those further ones are subtracted at water's own chemical potential. The solute's conformation isn't searched again among the waters, so it may keep an inner hydrogen bond that they would really open. A free ligand, or an ion with only water's ligands, usually has the mean of two or three independent searches. Any CCSD(T) value with outer waters is ωB97M-V's, plus what CCSD(T) changes in the reaction without them, in which each proton is for this counted as H₃O⁺ less H₂O. There is none if a species has another form among the waters.", "free_energies": "All methods share the terms for nuclear motion: a rigid rotor with B3LYP-D4's unscaled harmonic vibrations, from differences of its forces, with Grimme's free-rotor entropy for modes under about 100 cm⁻¹. Small imaginary wavenumbers, which waters' nearly free turns often give, count as real. The terms include the spin's multiplicity and the symmetry number, which for a complex and its clusters is that of its donors on the nearest ideal polyhedron, halved if it's chiral and its ligand isn't. A linear complex has the whole molecule's, if that is larger. Other forms, conformers and orbital degeneracy aren't counted. Solutes are at 1 mol/L, and water is the pure liquid.", "energies": "Final energies are single points by PySCF, in the def2-TZVPD basis with density fitting, in SMD's continuum of water at 25 °C, with SMD18's radii for Br and I and at least 2 Å for each metal. Elements past Kr have def2's scalar-relativistic core potentials, and there is no other relativity, no spin–orbit coupling and no counterpoise correction. The second continuum is C-PCM, with 1.2 times the van der Waals radii (1.32 Å for H, and at least 2.4 Å for metals) and no surface tensions. The values in a vacuum are on the same structures. There most ions with two or more negative charges don't bind their last electrons, which only the basis holds in. Open shells are unrestricted. Several fillings of the centre's open shell were tried where its levels lie close.", "water": "With outer waters, a water molecule's chemical potential is the step from (H₂O)₁₂ to (H₂O)₁₃, by the means of about 16 searches of each. Without them, it's that of one molecule in the continuum, at 55.34 mol/L.", "properties": "Charges, spins and Wiberg's bond orders are of ωB97M-V's orbitals in SMD, in intrinsic atomic orbitals that are built on the free atoms' Hartree–Fock orbitals. The frontier levels are that calculation's too, where the lowest empty one is often a diffuse state, and the dipole is about the centre of mass.", "tests": "Of 464 species that were searched again with twice the starts, 13 came out over 14 kJ/mol lower with outer waters, which is 2.5 powers of ten in a constant, and 13 as much higher. The largest fall was 25 kJ/mol. Of 925 searches of outer waters on ions that had several, 1 ended over 25 kJ/mol above their middle one, or the lower of two. Such a stray is left out, but wouldn't be noticed in a complex with a ligand, which nearly always has only one. In 189 reactions with no outer waters, ωB97M-V/def2-QZVPPD was 2.9 kJ/mol from the main method on average (4.2% of their free energies' mean size). In 189 reactions with no outer waters, ωB97M-V by Psi4 was 0.9 kJ/mol from the main method on average (1.3% of their free energies' mean size).", "runs": "The runs below include those on rival forms, whose warnings needn't apply to the forms that are used."}, "doubts": ["Some of these results are doubtful; see the notes after them."], "results": [{"model": "with 12 outer waters", "equation": "[Co(H₂O)₆]²⁺ + C₄H₅NO₄²⁻ ⇌ [Co(C₄H₅NO₄)(H₂O)₃] + 3 H₂O", "known_error": "Against 553 binding constants that were measured, or follow from measured constants, ωB97M-V's values with 12 outer waters were 2.5 powers of ten off on average (50% of their mean size), with a mean error of +1.8. The other methods' average misses were: PBE0-D3(BJ) 3.3, r²SCAN-D4 2.9, CCSD(T) 2.5 (on 131). Between like-charged cases that differ only in the ion or the ligand, the 2741 changes were off by 67% of their measured mean size, and 92% of the 1754 of a power of ten or more had the right sign. Within one oxidation state, the 2708 changes were off by 67% of their measured mean size, and 92% of the 1736 of a power of ten or more had the right sign. The check of ωB97M-V, whose marks were 2 powers of ten, 50% and 85%, was missed. For the 80 with a ligand that we class, like this one, as binding by three or more donors, the mean error was +6.2, with a standard deviation of 4.0. For the 77 with this case's charges, the mean error was +2.1, with a standard deviation of 2.1. For the 52 with this ion, the mean error was +2.8, with a standard deviation of 2.4. For the 6 with this ligand, the mean error was +4.7, with a standard deviation of 1.7.", "scatter": "Independent searches of one solute's outer waters scatter by about 6 kJ/mol, which here is a standard deviation of about 1.3 in the value.", "log₁₀ K of binding": {"ωB97M-V": 13.3, "PBE0-D3(BJ)": 15.2, "r²SCAN-D4": 14.7}, "agreement": "The 3 methods agree in sign, and span 1.9, or 14% of ωB97M-V's value. They share the structures and the model of the water, whose errors aren't in that spread."}, {"model": "with no outer waters", "equation": "[Co(H₂O)₆]²⁺ + C₄H₅NO₄²⁻ ⇌ [Co(C₄H₅NO₄)(H₂O)₃] + 3 H₂O", "known_error": "Against 553 binding constants that were measured, or follow from measured constants, ωB97M-V's values with no outer waters were 9.3 powers of ten off on average (185% of their mean size), with a mean error of +9.3. The other methods' average misses were: PBE0-D3(BJ) 10.0, r²SCAN-D4 10.1, LC-ωPBE-D3(BJ) 10.4, CCSD(T) 9.1 (on 188). Between like-charged cases that differ only in the ion or the ligand, the 2741 changes were off by 121% of their measured mean size, and 93% of the 1754 of a power of ten or more had the right sign. Within one oxidation state, the 2708 changes were off by 120% of their measured mean size, and 93% of the 1736 of a power of ten or more had the right sign. The check of ωB97M-V, whose marks were 2 powers of ten, 50% and 85%, was missed. For the 80 with a ligand that we class, like this one, as binding by three or more donors, the mean error was +16.8, with a standard deviation of 9.9. For the 77 with this case's charges, the mean error was +10.2, with a standard deviation of 3.4. For the 52 with this ion, the mean error was +7.8, with a standard deviation of 5.1. For the 6 with this ligand, the mean error was +14.2, with a standard deviation of 4.5.", "log₁₀ K of binding": {"ωB97M-V": 20.7, "PBE0-D3(BJ)": 21.5, "r²SCAN-D4": 21.2, "LC-ωPBE-D3(BJ)": 22.9}, "agreement": "The 4 methods agree in sign, and span 2.2, or 11% of ωB97M-V's value. They share the structures and the model of the water, whose errors aren't in that spread.", "in_another_continuum": {"ωB97M-V in C-PCM": 28.4}}], "free_energy's_parts_kJ_per_mol": {"ωB97M-V energy in a vacuum": -1455.3, "ωB97M-V SMD solvation": 1373.3, "B3LYP-D4 nuclear motion, with spin and symmetry": -36.1, "total with no outer waters": -118.1, "ωB97M-V change to the model with outer waters": 42.2, "total with 12 outer waters": -75.9}, "species": [{"species": "[Co(H₂O)₆]²⁺", "spin": "quartet", "spins_tried": ["quartet"], "ωB97M-V_⟨S²⟩": 3.754, "coordination_number": 6, "shape": "octahedral", "bonds_to_the_centre": [{"donor": "H₂O", "B3LYP-D4_lengths_Å": [2.112, 2.113, 2.113, 2.126, 2.126, 2.126], "ωB97M-V_bond_orders": [0.16, 0.16, 0.16, 0.16, 0.16, 0.16]}], "ωB97M-V_charges_e": {"Co": 1.44, "H₂O, on average": 0.09}, "ωB97M-V_spin_on_the_centre": 2.8, "most_positive_proton": {"on": "O", "ωB97M-V_charge_e": 0.436, "B3LYP-D4_bond_length_Å": 0.971}, "ωB97M-V_levels_eV": {"highest filled": -10.672, "lowest empty": 0.311}, "ωB97M-V_dipole_D": 8.37, "ωB97M-V_SMD_solvation_energy_kJ_per_mol": -928.8, "B3LYP-D4_zero_point_energy_kJ_per_mol": 384.8, "B3LYP-D4_symmetric_stretch_of_the_bonds_to_the_centre_cm⁻¹": 346, "symmetry_number": 24, "searched": {"relaxations by the learned potential": 396, "constitutions ranked by DFT": 13, "forms that DFT began to relax": 12}, "other_forms": [{"form": "[Co(H₂O)₅]²⁺", "spin": "quartet", "shape": "trigonal bipyramidal", "donors": {"H₂O": 5}, "free_energy_above_it_with_no_outer_waters_kJ_per_mol": {"ωB97M-V": 27.5, "PBE0-D3(BJ)": 23.6, "r²SCAN-D4": 29.8, "LC-ωPBE-D3(BJ)": 21.7}}], "its_clusters_with_outer_waters": [{"hydrogen_bonds_given_to_the_outer_waters": 12, "hydrogen_bonds_taken_from_them": 6, "ωB97M-V_charge_on_them_e": 0.52, "B3LYP-D4_bonds_to_the_centre_Å": {"H₂O": [2.138, 2.142, 2.143, 2.153, 2.156, 2.156]}, "ωB97M-V_chemical_potential_less_that_with_no_outer_waters_kJ_per_mol": -12.3}, {"hydrogen_bonds_given_to_the_outer_waters": 12, "hydrogen_bonds_taken_from_them": 3, "ωB97M-V_charge_on_them_e": 0.63, "B3LYP-D4_bonds_to_the_centre_Å": {"H₂O": [2.072, 2.134, 2.137, 2.148, 2.15, 2.172]}, "ωB97M-V_chemical_potential_less_that_with_no_outer_waters_kJ_per_mol": -23.4}, {"hydrogen_bonds_given_to_the_outer_waters": 12, "hydrogen_bonds_taken_from_them": 4, "ωB97M-V_charge_on_them_e": 0.59, "B3LYP-D4_bonds_to_the_centre_Å": {"H₂O": [2.073, 2.13, 2.151, 2.156, 2.162, 2.167]}, "ωB97M-V_chemical_potential_less_that_with_no_outer_waters_kJ_per_mol": -14.9}]}, {"species": "C₄H₅NO₄²⁻", "spin": "singlet", "most_positive_proton": {"on": "N", "ωB97M-V_charge_e": 0.285, "B3LYP-D4_bond_length_Å": 1.02}, "ωB97M-V_most_negative_donor's_charge_e": -0.79, "ωB97M-V_levels_eV": {"highest filled": -8.408, "lowest empty": 1.135}, "ωB97M-V_dipole_D": 6.01, "ωB97M-V_SMD_solvation_energy_kJ_per_mol": -835.2, "B3LYP-D4_zero_point_energy_kJ_per_mol": 255.0, "symmetry_number": 1, "searched": {"relaxations by the learned potential": 220, "constitutions ranked by DFT": 1, "forms that DFT began to relax": 4}, "its_clusters_with_outer_waters": [{"hydrogen_bonds_given_to_the_outer_waters": 0, "hydrogen_bonds_taken_from_them": 10, "ωB97M-V_charge_on_them_e": -0.75, "ωB97M-V_chemical_potential_less_that_with_no_outer_waters_kJ_per_mol": -25.4}, {"hydrogen_bonds_given_to_the_outer_waters": 0, "hydrogen_bonds_taken_from_them": 9, "ωB97M-V_charge_on_them_e": -0.73, "ωB97M-V_chemical_potential_less_that_with_no_outer_waters_kJ_per_mol": -24.5}, {"hydrogen_bonds_given_to_the_outer_waters": 0, "hydrogen_bonds_taken_from_them": 10, "ωB97M-V_charge_on_them_e": -0.74, "ωB97M-V_chemical_potential_less_that_with_no_outer_waters_kJ_per_mol": -27.9}]}, {"species": "[Co(C₄H₅NO₄)(H₂O)₃]", "spin": "quartet", "spins_tried": ["quartet"], "ωB97M-V_⟨S²⟩": 3.755, "coordination_number": 6, "shape": "octahedral", "opposite_each_other": ["H₂O and amine N of C₄H₅NO₄", "H₂O and carboxyl O of C₄H₅NO₄", "H₂O and carboxyl O of C₄H₅NO₄"], "bonds_to_the_centre": [{"donor": "carboxyl O of C₄H₅NO₄", "B3LYP-D4_lengths_Å": [2.066, 2.066], "ωB97M-V_bond_orders": [0.2, 0.2]}, {"donor": "amine N of C₄H₅NO₄", "B3LYP-D4_lengths_Å": [2.159], "ωB97M-V_bond_orders": [0.19]}, {"donor": "H₂O", "B3LYP-D4_lengths_Å": [2.144, 2.164, 2.17], "ωB97M-V_bond_orders": [0.15, 0.14, 0.14]}], "ωB97M-V_charges_e": {"Co": 1.39, "C₄H₅NO₄": -1.64, "H₂O, on average": 0.08}, "ωB97M-V_spin_on_the_centre": 2.77, "most_positive_proton": {"on": "O", "ωB97M-V_charge_e": 0.432, "B3LYP-D4_bond_length_Å": 0.971}, "ωB97M-V_levels_eV": {"highest filled": -9.27, "lowest empty": 0.577}, "ωB97M-V_dipole_D": 24.2, "ωB97M-V_SMD_solvation_energy_kJ_per_mol": -298.3, "B3LYP-D4_zero_point_energy_kJ_per_mol": 455.6, "symmetry_number": 1, "searched": {"relaxations by the learned potential": 264, "constitutions ranked by DFT": 32, "forms that DFT began to relax": 9}, "other_forms": [{"form": "[Co(C₄H₅NO₄)(H₂O)₂]", "spin": "quartet", "shape": "trigonal bipyramidal", "donors": {"amine N of C₄H₅NO₄": 1, "carboxyl O of C₄H₅NO₄": 2, "H₂O": 2}, "free_energy_above_it_with_no_outer_waters_kJ_per_mol": {"ωB97M-V": 11.4, "PBE0-D3(BJ)": 5.7, "r²SCAN-D4": 9.1, "LC-ωPBE-D3(BJ)": 4.5}}, {"form": "[Co(C₄H₅NO₄)(H₂O)₄]", "spin": "quartet", "shape": "octahedral", "donors": {"amine N of C₄H₅NO₄": 1, "carboxyl O of C₄H₅NO₄": 1, "H₂O": 4}, "free_energy_above_it_with_no_outer_waters_kJ_per_mol": {"ωB97M-V": 35.8, "PBE0-D3(BJ)": 34.6, "r²SCAN-D4": 31.7, "LC-ωPBE-D3(BJ)": 40.4}}], "B3LYP-D4_harmonic_wavenumbers_cm⁻¹": "33 42 46 70 83 92 108 112 113 124 132 147 172 209 227 250 274 287 315 324 364 373 378 380 459 497 514 528 540 545 582 590 720 728 872 920 958 967 978 1070 1142 1245 1298 1311 1354 1385 1403 1410 1443 1470 1576 1578 1582 1610 1620 3055 3056 3112 3113 3541 3752 3754 3755 3829 3830 3831", "B3LYP-D4_atoms_Å": "Co 0.000 0.000 0.000; N 1.688 -0.091 -1.343; C 2.814 -0.670 -0.592; C 2.665 -0.562 0.929; O 1.486 -0.373 1.386; O 3.679 -0.715 1.636; C 1.905 1.272 -1.857; C 1.315 2.369 -0.964; O 0.389 2.023 -0.155; O 1.725 3.537 -1.111; H 1.468 -0.704 -2.127; H 2.864 -1.748 -0.812; H 3.777 -0.230 -0.896; H 1.390 1.365 -2.826; H 2.973 1.478 -2.032; O -1.485 0.298 1.517; O -0.448 -2.116 -0.081; O -1.538 0.222 -1.514; H -1.321 -2.378 0.253; H -1.227 0.627 -2.341; H -1.754 -0.498 2.003; H -2.313 0.704 1.214; H 0.188 -2.657 0.413; H -1.980 -0.599 -1.782", "its_clusters_with_outer_waters": [{"hydrogen_bonds_given_to_the_outer_waters": 7, "hydrogen_bonds_taken_from_them": 7, "ωB97M-V_charge_on_them_e": -0.06, "B3LYP-D4_bonds_to_the_centre_Å": {"carboxyl O of C₄H₅NO₄": [2.088, 2.133], "amine N of C₄H₅NO₄": [2.161], "H₂O": [2.092, 2.14, 2.215]}, "ωB97M-V_chemical_potential_less_that_with_no_outer_waters_kJ_per_mol": -27.7}], "the_first_cluster's_B3LYP-D4_atoms_Å": "Co 0.000 0.000 0.000; N 1.897 -0.031 -1.034; C 2.868 -0.619 -0.106; C 2.565 -0.234 1.339; O 1.406 0.231 1.587; O 3.447 -0.430 2.210; C 2.230 1.330 -1.486; C 1.026 2.268 -1.508; O 0.004 1.917 -0.830; O 1.118 3.336 -2.149; H 1.803 -0.633 -1.852; H 2.796 -1.716 -0.162; H 3.908 -0.347 -0.347; H 2.702 1.323 -2.479; H 2.952 1.785 -0.789; O -1.616 0.488 1.236; O 0.006 -2.102 0.403; O -1.453 -0.500 -1.596; H -0.874 -2.497 0.200; H -2.202 0.137 -1.493; H -1.753 -0.099 2.025; H -2.463 0.594 0.757; H 0.238 -2.382 1.326; H -1.853 -1.378 -1.387; O -1.615 -0.971 3.502; H -0.979 -0.321 3.877; H -1.045 -1.749 3.317; O 0.507 0.707 4.120; H 0.873 0.646 3.200; H 0.518 1.646 4.355; O 0.376 -1.098 -3.560; H -0.374 -0.800 -2.994; H -0.017 -1.314 -4.419; O 0.419 -2.854 2.960; H 1.123 -2.433 3.524; H 0.439 -3.802 3.163; O -2.304 -2.960 -0.740; H -3.176 -3.173 -0.377; H -2.021 -3.733 -1.295; O 1.078 -3.293 -1.961; H 0.844 -2.908 -1.089; H 0.871 -2.571 -2.598; O -2.182 3.523 -0.644; H -1.357 2.977 -0.634; H -2.037 4.091 -1.431; O -3.459 1.158 -0.769; H -3.161 2.105 -0.804; H -4.398 1.150 -1.008; O -1.121 -4.900 -2.207; H -0.276 -4.378 -2.195; H -1.380 -4.943 -3.140; O 2.240 -1.491 4.451; H 2.779 -1.121 3.711; H 1.646 -0.743 4.664; O 5.756 -1.813 1.656; H 4.914 -1.320 1.816; H 5.492 -2.579 1.127; O -1.044 4.882 -2.820; H -0.262 4.316 -2.595; H -1.311 4.600 -3.708"}], "notes_on_the_results": {"doubts": ["C₄H₅NO₄²⁻: In a cluster with outer waters: It has an imaginary wavenumber of 103i cm⁻¹, which was counted as real, so it may not be a minimum."]}, "run_times": ["a search by a learned potential (OrbMol-v2, with a cheap continuum), with single points by B3LYP-D4 in C-PCM water in PySCF, 3 runs (3 to 22 atoms): 18 to 286 s each on 8 vCPUs (AMD EPYC).", "relaxation of the likeliest forms by B3LYP-D4 in C-PCM water, in PySCF, 3 runs (14 to 22 atoms): 121 to 1,046 s each on 8 vCPUs (AMD EPYC, Intel Xeon).", "a search by a learned potential (OrbMol-v2, with a cheap continuum), with single points and forces by B3LYP-D4 in C-PCM water in PySCF (22 atoms): 264 s on 8 vCPUs (AMD EPYC).", "relaxation of the likeliest forms by B3LYP-D4 in C-PCM water, in PySCF (3 atoms): 17 s on 4 vCPUs (AMD EPYC).", "vibrations by B3LYP-D4 in C-PCM water, in PySCF, 2 runs (3 to 14 atoms): 5 to 502 s each on 4 vCPUs (AMD EPYC, Intel Xeon).", "def2-TZVPD single points in PySCF, in four functionals in SMD water, and in ωB97M-V also in C-PCM and a vacuum, 11 runs (3 to 24 atoms): 11 to 1,903 s each on 4 vCPUs (AMD EPYC, Intel Xeon).", "vibrations by B3LYP-D4 in C-PCM water, in PySCF, 4 runs (16 to 24 atoms): 251 to 1,341 s each on 16 vCPUs (AMD EPYC, Intel Xeon).", "a search of outer waters by a learned potential (OrbMol-v2, with a cheap continuum), 7 runs (50 to 60 atoms): 646 to 1,414 s each on 32 vCPUs (AMD EPYC, Intel Xeon).", "relaxation with outer waters by B3LYP-D4 in C-PCM water, in PySCF, 6 runs (50 to 55 atoms): 590 to 1,806 s each on 16 vCPUs (AMD EPYC, Intel Xeon).", "vibrations with outer waters by B3LYP-D4 in C-PCM water, in PySCF, 20 runs (50 to 60 atoms): 1,237 to 3,657 s each on 32 vCPUs (AMD EPYC, Intel Xeon).", "def2-TZVPD single points in PySCF, in three functionals in SMD water, 6 runs (50 to 55 atoms): 901 to 1,709 s each on 16 vCPUs (AMD EPYC).", "a search by a learned potential (OrbMol-v2, with a cheap continuum), with single points by B3LYP-D4 in C-PCM water in PySCF (14 atoms): 112 s on 16 vCPUs (AMD EPYC).", "a search by a learned potential (OrbMol-v2, with a cheap continuum), with single points and forces by B3LYP-D4 in C-PCM water in PySCF (30 atoms): 1,535 s on 16 vCPUs (AMD EPYC).", "relaxation of the likeliest forms by B3LYP-D4 in C-PCM water, in PySCF (27 atoms): 2,400 s on 16 vCPUs (AMD EPYC).", "def2-TZVPD single points in PySCF, in four functionals in SMD water, and in ωB97M-V also in C-PCM and a vacuum (27 atoms): 1,463 s on 8 vCPUs (AMD EPYC).", "vibrations by B3LYP-D4 in C-PCM water, in PySCF (27 atoms): 992 s on 32 vCPUs (AMD EPYC).", "relaxation with outer waters by B3LYP-D4 in C-PCM water, in PySCF (60 atoms): 2,165 s on 32 vCPUs (AMD EPYC).", "def2-TZVPD single points in PySCF, in three functionals in SMD water (60 atoms): 1,699 s on 32 vCPUs (AMD EPYC)."]}